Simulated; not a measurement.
{"formula": "LiGdCl4", "space_group": "I4_1/a", "property": "phonon spectrum", "method": {"name": "harmonic phonons by finite displacements in r²SCAN", "program": "The DFT code for the forces and phonopy 4.13 for the interpolation, with our own scripts for the force constants and sums", "known_error": "In our tests of r²SCAN on magnetic insulators, mostly with a U, the highest optical frequency at Γ, without any longitudinal shift, was typically 1% from the measured one and at worst 35% (17 crystals), and the entropy, which lacks the spins' part, up to 22% too low (4)."}, "notes": ["The force constants are from frozen waves at 4 distinct wavevectors, on a superlattice that is at least 12 Å across.", "The LO–TO splitting is from Born charges and ε∞ found by perturbation theory with PBEsol, on the crystal as relaxed in PBEsol, so the longitudinal modes and the highest frequency are less sure than the rest.", "The optical frequencies at Γ are without the shift of the longitudinal modes.", "The sums over the modes are given whether or not the crystal survives to each temperature, and leave out anharmonicity, thermal expansion and the spins' part.", "An instability between the calculated wavevectors could be missed, as could a weak one to a uniform strain.", "The Debye temperature is that of a Debye spectrum with the same mean frequency, and can lie far from the usual one, which rests on the sound waves.", "The dispersion's lines are in the reciprocal axes of the conventional cell, and run from Γ up to the wave that doubles the primitive cell. A point with * is interpolated, which is least sure for the lowest branches, and can make a real mode imaginary. At ζ = 0 the longitudinal modes have their shift for that direction.", "Wavevectors q are in the reciprocal axes of the conventional cell.", "The remaining notes are on the crystal's structure and ground state.", "The gap of a halide in r²SCAN is typically 25 to 35% too narrow, by our tests.", "r²SCAN can choose the wrong magnetic order, or give one to a crystal that really has none."], "caution": "The crystal's structure or ground state is in some doubt; see the notes after the results.", "values": {"has_imaginary_modes": false, "highest_frequency_cm-1": 389, "optical_frequencies_at_gamma_cm-1": [80, 80, 86, 86, 89, 99, 107, 108, 108, 123, 127, 133, 139, 162, 162, 186, 186, 187, 187, 199, 209, 209, 216, 223, 223, 254, 254, 257, 291, 335, 335, 346, 346], "highest_longitudinal_frequency_at_gamma_cm-1": 388, "frequencies_at_zone_boundary_cm-1": {"q = (1/2, 0, 1/2)": [32, 48, 56, 73, 78, 89, 94, 95, 102, 108, 112, 117, 122, 125, 153, 153, 157, 164, 165, 186, 192, 198, 201, 205, 207, 217, 220, 238, 248, 248, 275, 279, 337, 340, 347, 385], "q = (0, 0, 1)": [41, 41, 48, 48, 79, 79, 92, 92, 96, 96, 110, 110, 130, 130, 150, 150, 156, 156, 178, 178, 183, 183, 209, 209, 226, 226, 236, 236, 245, 245, 302, 302, 334, 334, 351, 351], "q = (1/2, 1/2, 0)": [46, 46, 63, 63, 82, 82, 96, 96, 97, 97, 118, 118, 126, 126, 157, 157, 163, 163, 181, 181, 187, 187, 209, 209, 211, 211, 231, 231, 238, 238, 278, 278, 345, 345, 352, 352]}, "dispersion_cm-1": {"(ζ, 0, 0)": {"ζ = 0": [0, 0, 0, 80, 86, 86, 89, 93, 99, 107, 108, 108, 123, 127, 133, 139, 162, 172, 186, 186, 187, 199, 209, 209, 214, 216, 223, 223, 254, 254, 257, 291, 335, 346, 346, 388], "ζ = 1/2*": [32, 39, 60, 69, 78, 80, 98, 100, 104, 107, 112, 118, 120, 125, 150, 155, 156, 161, 173, 186, 189, 196, 203, 206, 210, 214, 217, 239, 241, 252, 275, 280, 337, 340, 347, 386], "ζ = 1": [41, 41, 48, 48, 79, 79, 92, 92, 96, 96, 110, 110, 130, 130, 150, 150, 156, 156, 178, 178, 183, 183, 209, 209, 226, 226, 236, 236, 245, 245, 302, 302, 334, 334, 351, 351]}, "(ζ, ζ, 0)": {"ζ = 0": [0, 0, 0, 80, 86, 86, 89, 93, 99, 107, 108, 108, 123, 127, 133, 139, 162, 172, 186, 186, 187, 199, 209, 209, 214, 216, 223, 223, 254, 254, 257, 291, 335, 346, 346, 388], "ζ = 1/4*": [29, 39, 51, 79, 83, 83, 87, 99, 100, 103, 107, 119, 124, 126, 147, 147, 163, 170, 176, 184, 185, 193, 206, 206, 207, 216, 218, 239, 243, 247, 277, 281, 337, 342, 346, 382], "ζ = 1/2": [46, 46, 63, 63, 82, 82, 96, 96, 97, 97, 118, 118, 126, 126, 157, 157, 163, 163, 181, 181, 187, 187, 209, 209, 211, 211, 231, 231, 238, 238, 278, 278, 345, 345, 352, 352]}, "(0, 0, ζ)": {"ζ = 0": [0, 0, 0, 80, 80, 86, 86, 89, 99, 108, 108, 117, 123, 133, 139, 148, 162, 162, 186, 186, 187, 187, 199, 209, 216, 223, 223, 230, 254, 254, 291, 304, 335, 335, 346, 346], "ζ = 1/2*": [26, 26, 57, 64, 64, 91, 91, 97, 97, 98, 99, 119, 121, 134, 144, 154, 160, 160, 176, 178, 178, 202, 202, 205, 225, 225, 230, 231, 247, 252, 296, 304, 335, 335, 349, 349], "ζ = 1": [41, 41, 48, 48, 79, 79, 92, 92, 96, 96, 110, 110, 130, 130, 150, 150, 156, 156, 178, 178, 183, 183, 209, 209, 226, 226, 236, 236, 245, 245, 302, 302, 334, 334, 351, 351]}}, "density_of_states": {"bin_width_cm-1": 20, "percent_of_modes": [0, 2, 6, 5, 10, 9, 7, 6, 8, 8, 11, 6, 5, 3, 3, 0, 3, 5, 2, 1]}, "mean_frequency_cm-1": 176, "mean_frequency_by_element_cm-1": {"Li": 296, "Gd": 101, "Cl": 165}, "debye_temperature_of_the_mean_frequency_K": 338, "widest_gap_cm-1": 30, "branch_groups": [{"branches": 32, "range_cm-1": [0, 304], "kinetic_energy_percent": {"Cl": 73, "Gd": 19}}, {"branches": 4, "range_cm-1": [334, 389], "kinetic_energy_percent": {"Li": 84, "Cl": 15}}], "zero_point_energy_meV_per_atom": 32.8, "vibrational_free_energy_meV_per_atom": {"50 K": 32, "100 K": 28, "200 K": 9, "298 K": -21, "600 K": -155, "1000 K": -392}, "vibrational_entropy_J_per_K_mol_atoms": {"50 K": 4.0, "100 K": 11.8, "200 K": 24.7, "298 K": 33.6, "600 K": 50.4, "1000 K": 63.0}, "isochoric_heat_capacity_J_per_K_mol_atoms": {"50 K": 7.3, "100 K": 15.2, "200 K": 21.4, "298 K": 23.2, "600 K": 24.5, "1000 K": 24.8}, "isochoric_specific_heat_at_298_K_J_per_g_K": 0.455, "mean_on_site_force_constant_N_per_m": {"Li": 38, "Gd": 125, "Cl": 67}, "rms_displacement_along_one_axis_at_298_K_Å": {"Li": 0.155, "Gd": 0.108, "Cl": 0.135}, "rms_displacement_along_one_axis_at_0_K_Å": {"Li": 0.097, "Gd": 0.038, "Cl": 0.061}, "rms_displacement_by_axis_at_298_K_Å": {"Li": {"c": 0.183, "perpendicular to c": 0.139}, "Gd": {"c": 0.101, "perpendicular to c": 0.112}, "Cl": {"c": 0.13, "perpendicular to c": 0.138}}}, "structure": {"origin_choice": 2, "cell": {"a": 6.465, "c": 13.201}, "sites": [["Li", "4a", 0, 0.25, 0.125], ["Gd", "4b", 0, 0.25, 0.625], ["Cl", "16f", 0.1702, 0.0322, 0.7952]], "relaxed_in": "r²SCAN", "starting_structure": "a measured one from the Crystallography Open Database"}, "ground_state": {"method": "r²SCAN", "program": "dft", "energy_above_hull_meV_per_atom": 1, "magnetic_order": "ferromagnetic", "kind_of_order_is_decided_in_this_method": false}, "notes_on_the_results": {"notes": ["The zone's boundary is listed only where a wave doubles the cell. The softest mode there has 54% of its kinetic energy on Gd and 44% on Cl, and moves the atoms mostly perpendicular to c. Cl moves furthest.", "The forces are those of its calculated ferromagnetic order at 0 K.", "The remaining notes are on the crystal's structure and ground state.", "Learned potentials relaxed some other structures of this formula and put them higher, and DFT didn't calculate them, so one may still be lower.", "The magnetic order is undecided, since the lowest states are too close to rank with confidence."]}, "run_times": {"this_property": ["r²SCAN single point (12 atoms, 4×4×4 k-mesh, spin-polarised): 20 s on 4 vCPUs (AMD EPYC).", "r²SCAN single point, 42 runs (spin-polarised): from 11 s (12 atoms, 4×4×4 k-mesh) to 36 s (24 atoms, 32 k-points) on 16 vCPUs (AMD EPYC), summing to 18 min.", "PBEsol single point, 2 runs (12 atoms, spin-polarised): 9 s (32 k-points) and 15 s (128 k-points) on 4 vCPUs (Intel Xeon).", "PBEsol relaxation (12 atoms, 32 k-points, spin-polarised, 6 steps): 14 s on 4 vCPUs (Intel Xeon).", "PBEsol single point with band energies (12 atoms, 128 k-points, bands at 51 k-points, spin-polarised): 9 s on 16 vCPUs (AMD EPYC).", "PBEsol single point with band energies (12 atoms, 128 k-points, bands at 23 k-points, spin-polarised): 23 s on 4 vCPUs (AMD EPYC).", "PBEsol DFPT permittivity and Born charges with their ground state (12 atoms, 75 k-points, further k-points of its own for the field's response, spin-polarised): 23 s on 16 vCPUs (AMD EPYC).", "phonopy, phonon spectrum and thermal properties from given force constants (12 atoms): 4 s on 4 vCPUs (AMD EPYC).", "phonopy, phonon density of states from given force constants (12 atoms): 3 s on 4 vCPUs (AMD EPYC).", "phonopy, phonon dispersion from given force constants (12 atoms): 2 s on 4 vCPUs (AMD EPYC).", "Together these used 5.0 vCPU-hours."]}}